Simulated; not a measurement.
{"formula": "YInO3", "space_group": "P6_3/mmc", "property": "electric field gradients and quadrupole couplings", "method": {"name": "r²SCAN", "program": "dft", "known_error": "In our tests on 74 crystals, 83 quadrupole couplings of various elements lay typically 10% from the measured ones, and within 25% four times in five, though small ones can be far off."}, "notes": ["The gradients are for atoms at rest. Vzz is the tensor's principal value of largest size. A coupling is the size of eQVzz/h, for the isotope's tabulated quadrupole moment Q (Stone, IAEA, INDC(NDS)-0833, 2021). A site's number counts its element's sites in the structure's order.", "Spin–orbit coupling is left out, which can move the gradients at and beside In. In our tests it moved some heavy elements' by next to nothing, and Bi's in Bi₂Se₃ by over half.", "The remaining notes are on the crystal's structure and ground state.", "The gap in r²SCAN is typically 20 to 30% too narrow, by our tests."], "caution": "The crystal's structure or ground state is in some doubt; see the notes after the results.", "values": {"sites": {"Y": {"Vzz_1e21_V_per_m2": 13.3, "asymmetry": 0.0}, "In": {"Vzz_1e21_V_per_m2": -8.97, "asymmetry": 0.0, "Vzz_axis": "along c (towards a neighbouring O)", "isotope": "115In", "quadrupole_coupling_size_MHz": 167, "highest_NQR_line_MHz": 27.9}, "O1": {"Vzz_1e21_V_per_m2": -7.54, "asymmetry": 0.0, "isotope": "17O", "quadrupole_coupling_size_MHz": 4.67, "highest_NQR_line_MHz": 1.4}, "O2": {"Vzz_1e21_V_per_m2": 3.93, "asymmetry": 0.0, "isotope": "17O", "quadrupole_coupling_size_MHz": 2.43, "highest_NQR_line_MHz": 0.73}}}, "structure": {"cell": {"a": 3.639, "c": 12.33}, "sites": [["Y", "2a", 0, 0, 0], ["In", "2c", "1/3", "2/3", 0.25], ["O", "2b", 0, 0, 0.25], ["O", "4f", "1/3", "2/3", 0.0789]], "relaxed_in": "r²SCAN", "starting_structure": "a calculated one from the Alexandria database"}, "ground_state": {"method": "r²SCAN", "program": "dft", "energy_above_hull_meV_per_atom": 26, "magnetic_order": "none"}, "notes_on_the_results": {"notes": ["By Löwdin's projections, In's p orbital along the axis of Vzz holds 0.44 electrons, and the two across it 0.39 each on average. These counts move charge from anions to cations, so they compare only between sites with like neighbours, and to about 0.03 electron. In our tests an imbalance of under 0.2 electron followed the gradient poorly.", "The remaining notes are on the crystal's structure and ground state.", "Another structure of this formula, a measured one (COD 4031663) in space group P6_3cm, lies 22 meV per atom below the crystal."]}, "run_times": {"this_property": ["r²SCAN single point with electric field gradients (10 atoms, 300 k-points): 6 s on 4 vCPUs (AMD EPYC).", "r²SCAN single point (10 atoms, 300 k-points): 6 s on 4 vCPUs (AMD EPYC).", "Together these used 48 vCPU-seconds."]}}